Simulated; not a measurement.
{"series": "Core levels after a step on bare TiN(100): MoO₂Cl₂ loses one Cl after another, the first as it arrives from the gas", "what_changes": "the number of ligands already lost", "about": "These values are gathered from the members' own records, and the series may have further members that aren't given here. A pair of members is compared in the methods that have both. The methods disagree on it if two put it in opposite orders, each by more than any stated margin, and it's otherwise too close to tell if one is within that margin. Signs are counted likewise. A percentage is null where the mean size is within the margin. Agreement between methods doesn't show that they're right.", "quantities": [{"quantity": "Mo 3d5/2 binding energy from the Fermi level, in eV", "methods_and_checks": ["Plane-wave PAW DFT in VASP 6.6.1, as the difference of total energies with and without a core hole, corrected on a surface for the hole's periodic images. Each functional takes the same structure, which r²SCAN+rVV10 in our DFT code relaxed, mostly from a learned potential's proposal. Each element's binding energies are tied to one measured line, so the functionals' agreement on their size shows little, and it's their changes between members that test them. The runs have a frozen core, and on our test molecules r²SCAN's 2p shifts of Al, Si, P and S were on average 6 to 7% larger than all-electron PySCF's, by up to 0.6 eV, and some metals' were off by as large a share or more. A small shift whose initial- and final-state parts nearly cancel can be off by a larger one. A member with unlike atoms of an element gives the sort that its note names. Unless the quantity names an element, that atom can be of another element from one member to the next, as the one that binds comes first. Outside metals each face has its own zero, its vacuum level, so a change of binding energy between faces includes that of their potentials, and spectra wouldn't show it as it stands. Members can differ in their site and coverage, and their own records have the known errors."], "members": [{"member": "0", "note": "3d5/2 of Mo in ClMoO2, bonded to 2 O and Cl, and to N and Ti of the surface; its sort is unchecked against measurements", "r²SCAN": 229.02, "RPBE": 228.94, "PBEsol": 228.94}, {"member": "1", "note": "3d5/2 of Mo in MoO2, bonded to 2 O, and to N of the surface; its own record has a doubt; its sort is unchecked against measurements", "r²SCAN": 228.66, "RPBE": 228.53, "PBEsol": 228.52}], "agreement": {"margin": 0.1, "all methods": {"on_each_member's_sign": {"agree": 2, "disagree": 0}, "on_each_pair's_order": {"agree": 1, "disagree": 0}}, "RPBE against r²SCAN": {"on_each_member's_sign": {"agree": 2, "disagree": 0}, "on_each_pair's_order": {"agree": 1, "disagree": 0}, "mean_difference": -0.105, "mean_absolute_difference_as_percent_of_the_mean_size": 0.0, "mean_absolute_difference_in_changes_between_members_as_percent_of_their_mean_size": 13.9}, "PBEsol against r²SCAN": {"on_each_member's_sign": {"agree": 2, "disagree": 0}, "on_each_pair's_order": {"agree": 1, "disagree": 0}, "mean_difference": -0.11, "mean_absolute_difference_as_percent_of_the_mean_size": 0.0, "mean_absolute_difference_in_changes_between_members_as_percent_of_their_mean_size": 16.7}}}, {"quantity": "Cl 2p3/2 binding energy from the Fermi level, in eV", "methods_and_checks": ["Plane-wave PAW DFT in VASP 6.6.1, as the difference of total energies with and without a core hole, corrected on a surface for the hole's periodic images. Each functional takes the same structure, which r²SCAN+rVV10 in our DFT code relaxed, mostly from a learned potential's proposal. Each element's binding energies are tied to one measured line, so the functionals' agreement on their size shows little, and it's their changes between members that test them. The runs have a frozen core, and on our test molecules r²SCAN's 2p shifts of Al, Si, P and S were on average 6 to 7% larger than all-electron PySCF's, by up to 0.6 eV, and some metals' were off by as large a share or more. A small shift whose initial- and final-state parts nearly cancel can be off by a larger one. A member with unlike atoms of an element gives the sort that its note names. Unless the quantity names an element, that atom can be of another element from one member to the next, as the one that binds comes first. Outside metals each face has its own zero, its vacuum level, so a change of binding energy between faces includes that of their potentials, and spectra wouldn't show it as it stands. Members can differ in their site and coverage, and their own records have the known errors."], "members": [{"member": "0", "note": "2p3/2 of Cl, bonded to Ti of the surface; its sort is unchecked against measurements", "r²SCAN": 198.03, "RPBE": 198.03, "PBEsol": 198.0}, {"member": "1", "note": "2p3/2 of Cl, bonded to Ti of the surface; its own record has a doubt; its sort is unchecked against measurements", "r²SCAN": 197.94, "RPBE": 197.94, "PBEsol": 197.91}], "agreement": {"margin": 0.1, "all methods": {"on_each_member's_sign": {"agree": 2, "disagree": 0}, "on_each_pair's_order": {"agree": 0, "disagree": 0, "too_close_to_tell": 1}}, "RPBE against r²SCAN": {"on_each_member's_sign": {"agree": 2, "disagree": 0}, "on_each_pair's_order": {"agree": 0, "disagree": 0, "too_close_to_tell": 1}, "mean_difference": 0.0, "mean_absolute_difference_as_percent_of_the_mean_size": 0.0, "mean_absolute_difference_in_changes_between_members_as_percent_of_their_mean_size": null}, "PBEsol against r²SCAN": {"on_each_member's_sign": {"agree": 2, "disagree": 0}, "on_each_pair's_order": {"agree": 0, "disagree": 0, "too_close_to_tell": 1}, "mean_difference": -0.03, "mean_absolute_difference_as_percent_of_the_mean_size": 0.0, "mean_absolute_difference_in_changes_between_members_as_percent_of_their_mean_size": null}}}, {"quantity": "O 1s binding energy from the Fermi level, in eV", "methods_and_checks": ["Plane-wave PAW DFT in VASP 6.6.1, as the difference of total energies with and without a core hole, corrected on a surface for the hole's periodic images. Each functional takes the same structure, which r²SCAN+rVV10 in our DFT code relaxed, mostly from a learned potential's proposal. Each element's binding energies are tied to one measured line, so the functionals' agreement on their size shows little, and it's their changes between members that test them. The runs have a frozen core, and on our test molecules r²SCAN's 2p shifts of Al, Si, P and S were on average 6 to 7% larger than all-electron PySCF's, by up to 0.6 eV, and some metals' were off by as large a share or more. A small shift whose initial- and final-state parts nearly cancel can be off by a larger one. A member with unlike atoms of an element gives the sort that its note names. Unless the quantity names an element, that atom can be of another element from one member to the next, as the one that binds comes first. Outside metals each face has its own zero, its vacuum level, so a change of binding energy between faces includes that of their potentials, and spectra wouldn't show it as it stands. Members can differ in their site and coverage, and their own records have the known errors."], "members": [{"member": "0", "note": "1s of O in ClMoO2, bonded to Mo, and to Ti of the surface; its sort is unchecked against measurements", "r²SCAN": 530.02, "RPBE": 530.03, "PBEsol": 530.2}, {"member": "1", "note": "1s of O in MoO2, bonded to Mo, and to Ti of the surface; its own record has a doubt; its sort is unchecked against measurements", "r²SCAN": 529.72, "RPBE": 529.7, "PBEsol": 529.87}], "agreement": {"margin": 0.1, "all methods": {"on_each_member's_sign": {"agree": 2, "disagree": 0}, "on_each_pair's_order": {"agree": 1, "disagree": 0}}, "RPBE against r²SCAN": {"on_each_member's_sign": {"agree": 2, "disagree": 0}, "on_each_pair's_order": {"agree": 1, "disagree": 0}, "mean_difference": -0.005, "mean_absolute_difference_as_percent_of_the_mean_size": 0.0, "mean_absolute_difference_in_changes_between_members_as_percent_of_their_mean_size": 10.0}, "PBEsol against r²SCAN": {"on_each_member's_sign": {"agree": 2, "disagree": 0}, "on_each_pair's_order": {"agree": 1, "disagree": 0}, "mean_difference": 0.165, "mean_absolute_difference_as_percent_of_the_mean_size": 0.0, "mean_absolute_difference_in_changes_between_members_as_percent_of_their_mean_size": 10.0}}}, {"quantity": "shift from the substrate's own line, of a surface atom that the species has changed, in eV", "methods_and_checks": ["Plane-wave PAW DFT in VASP 6.6.1, as the difference of total energies with and without a core hole, corrected on a surface for the hole's periodic images. Each functional takes the same structure, which r²SCAN+rVV10 in our DFT code relaxed, mostly from a learned potential's proposal. Each element's binding energies are tied to one measured line, so the functionals' agreement on their size shows little, and it's their changes between members that test them. The runs have a frozen core, and on our test molecules r²SCAN's 2p shifts of Al, Si, P and S were on average 6 to 7% larger than all-electron PySCF's, by up to 0.6 eV, and some metals' were off by as large a share or more. A small shift whose initial- and final-state parts nearly cancel can be off by a larger one. A member with unlike atoms of an element gives the sort that its note names. Unless the quantity names an element, that atom can be of another element from one member to the next, as the one that binds comes first. Outside metals each face has its own zero, its vacuum level, so a change of binding energy between faces includes that of their potentials, and spectra wouldn't show it as it stands. Members can differ in their site and coverage, and their own records have the known errors."], "members": [{"member": "0", "note": "2p3/2 of surface Ti bonded to 5 N, and to O of the species; its sort is unchecked against measurements", "r²SCAN": 0.64, "RPBE": 0.55, "PBEsol": 0.53}, {"member": "1", "note": "2p3/2 of surface Ti bonded to 5 N, and to O of the species; its own record has a doubt; its sort is unchecked against measurements", "r²SCAN": 0.47, "RPBE": 0.4, "PBEsol": 0.38}], "agreement": {"margin": 0.1, "all methods": {"on_each_member's_sign": {"agree": 2, "disagree": 0}, "on_each_pair's_order": {"agree": 1, "disagree": 0}}, "RPBE against r²SCAN": {"on_each_member's_sign": {"agree": 2, "disagree": 0}, "on_each_pair's_order": {"agree": 1, "disagree": 0}, "mean_difference": -0.08, "mean_absolute_difference_as_percent_of_the_mean_size": 14.4, "mean_absolute_difference_in_changes_between_members_as_percent_of_their_mean_size": 11.8}, "PBEsol against r²SCAN": {"on_each_member's_sign": {"agree": 2, "disagree": 0}, "on_each_pair's_order": {"agree": 1, "disagree": 0}, "mean_difference": -0.1, "mean_absolute_difference_as_percent_of_the_mean_size": 18.0, "mean_absolute_difference_in_changes_between_members_as_percent_of_their_mean_size": 11.8}}}]}